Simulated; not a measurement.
{"formula": "Sr3CdTa2O9", "space_group": "C2", "property": "orbital make-up of the electronic states", "method": {"name": "r²SCAN, with Löwdin's projections of the states", "program": "our DFT code", "known_error": "In our tests on 61 crystals, our DFT code and VASP agreed within 0.05 eV on a centre and 1 point on a share nine times in ten, but another choice of orbitals often changes a share by 10 to 60% of itself, and typically moves a centre by 0.1 eV, or by 0.3 for an early metal's d and 0.7 for a metal's p."}, "notes": ["Our DFT code projects the states on free atoms' orbitals, made orthogonal by Löwdin's method, and our own script averages over energy, so counts and shares are approximate.", "A shell's centre is the mean energy of the middle 80% of its filled states, over all its element's atoms, and its marks are the means around their 10% and 90% points. Its count includes its share of the bonds, so a formally empty shell has one too.", "What a shell has below the lowest energy that is counted, as in the 2s bands of N, O and F, is left out, so its count can be short.", "In our tests against measurement (in arXiv:1505.05245 and arXiv:2007.11150), r²SCAN put the d states of Zn and Cd 1.6 to 3.2 eV too high.", "Energies are from the valence-band top, and states are counted down to −12 eV, or −17 for Cd 4d. A shell may have gaps between its marks, so its centre is a mean and needn't be a level. Weight in a distant band can pull a mark far out, and the centre too.", "The shares of the highest filled and the lowest empty state are means over any states that are degenerate with them. Those within 0.3 eV can differ, since a flatter band nearby can outweigh that state.", "The rest of the states lies in shells that aren't named, such as most elements' outer s, or in no orbital, as between the atoms. Most metals' empty p shells aren't projected on, so their neighbours' counts and shares take in part of that weight.", "The empty d shell of Sr is projected on for the shares, and not for the counts.", "The d shell of Sr is wide enough to take in part of the neighbours' states, so its weight in the filled states can be too high.", "These states are calculated without spin–orbit coupling, which would split Ta 5d.", "The remaining notes are on the crystal's structure and ground state.", "In a wide-gap oxide of Ti, V, Nb, Ta, Mo or W, the gap in r²SCAN is typically 0 to 15% below the measured edge of absorption, by our tests.", "With spin–orbit coupling a gap in r²SCAN is usually too narrow, so it needn't be nearer the real one than the gap without."], "values": {"filled_shells": {"Cd 4d": {"electrons_per_atom": 9.9, "centre_eV": -6.13, "lower_mark_eV": -6.4, "upper_mark_eV": -3.7}, "Ta 5d": {"electrons_per_atom": 2.4, "centre_eV": -3.44, "lower_mark_eV": -4.6, "upper_mark_eV": -2.0}, "O 2p": {"electrons_per_atom": 5.1, "centre_eV": -1.99, "lower_mark_eV": -4.2, "upper_mark_eV": -0.5}}, "shares_within_0.3_eV_of_the_valence_band_top_percent": {"O 2p": 90, "Cd 4d": 5, "Sr 4d": 1, "Ta 5d": 1, "the rest": 3}, "shares_within_0.3_eV_of_the_conduction_band_bottom_percent": {"Ta 5d": 71, "O 2p": 15, "Sr 4d": 8, "the rest": 6}, "shares_of_the_highest_filled_state_percent": {"O 2p": 89, "Cd 4d": 7, "Sr 4d": 1, "Ta 5d": 1, "the rest": 2}, "shares_of_the_lowest_empty_state_percent": {"Ta 5d": 69, "O 2p": 16, "Sr 4d": 6, "the rest": 8}}, "structure": {"cell": {"a": 9.788, "b": 5.811, "c": 7.198, "beta": 91.05}, "sites": [["Sr", "2a", 0, 0, 0], ["Sr", "4c", 0.1596, 0.5114, 0.6707], ["Cd", "2b", 0, 0.0171, 0.5], ["Ta", "4c", 0.1729, 0.5089, 0.169], ["O", "2a", 0, 0.4484, 0], ["O", "4c", 0.0728, 0.7436, 0.301], ["O", "4c", 0.1287, 0.2842, 0.3518], ["O", "4c", 0.1555, 0.0889, 0.7207], ["O", "4c", 0.227, 0.7508, 0.9698]], "relaxed_in": "r²SCAN", "starting_structure": "a guess, made by putting other elements into another crystal's structure, and relaxing or resizing it with learned potentials"}, "ground_state": {"method": "r²SCAN", "program": "our DFT code", "energy_above_hull_meV_per_atom": 2, "magnetic_order": "none"}, "run_times": {"this_property": ["Our DFT code, r²SCAN single point with density of states, 2 runs (15 atoms, 100 k-points, 968-point k-mesh for the density of states): 37 to 44 s each on 16 vCPUs (AMD EPYC).", "Of these, the runs added for the analysis of the shells (methods run: r²SCAN) used 12 vCPU-minutes.", "Of these, the runs added for the analysis of the band edges (methods run: r²SCAN) used 9.9 vCPU-minutes.", "A calculation may also rest on runs that weren't added for it."]}}